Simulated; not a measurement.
{"material": "amorphous Ti₆₆Ga₃₄ oxide", "family": "optical oxide films and glasses", "design": {"base": "Ti", "second": "Ga", "second_percent": 34, "third": null, "third_percent": 0, "fourth": null, "fourth_percent": 0}, "nominal_atomic_percent": {"Ga": 12.01, "O": 64.66, "Ti": 23.32}, "method": "One cell of this glass, which learned potentials quenched from the melt and DFT then relaxed. One cell's values scatter about the glass's. Springs kept the hot anions from pairing. So fast a quench leaves more disorder than a real glass has, and the composition may really crystallise or unmix. VASP then calculated the cells in r²SCAN+rVV10 at one k-point, without spin. A cell counts as relaxed if no force is over 0.15 eV/Å. A learned potential proposes how the ions follow a strain or a field, and directions in which it slides are pinned. That can leave one cell's modulus a fifth too high. The moduli are Voigt's averages, an upper bound. Neighbours are counted within 1.32 times the cation's usual distance to its three nearest anions, and their means are over the cations. The mean bond length averages each kind of bond's median. The formation energy is from the elements' crystals and molecules, whose runs had their own cutoff and k-meshes, with no correction. The electrons' responses are plain r²SCAN's. The spectrum is of independent electrons on a finer mesh, with the empty bands raised by HSE06's shift. Tauc's line is fitted where α is 30,000 to 200,000 per cm, and no gap is given where it ends well below the cells' lowest transitions. The index is at 633 nm, from ε∞ in a finite field, with that spectrum's dispersion.", "check_against_measurements": {"summary": "Against measurements on dense films and bulk glasses of oxides and oxynitrides, this method's mean error, and its root-mean-square error in a change, were: density 1% low and 5% (45 cases); Young's modulus 18% low and 21% (29 cases); index 1% high and 3% (34 cases); dielectric constant κ 3% low and 37% (76 cases); Tauc gap 13% low and 23% (31 cases, and 1 with no value). Over amorphous materials of all sorts, they were 1% high and 2% for 50 bond lengths, and 1% high and 13% for 53 coordination numbers. No formation energy or thermal conductivity was compared.", "properties": {"density": {"bar": "met", "least_change_taken_as_resolved": "12%"}, "Young's modulus": {"bar": "missed, with an error in a change of 21% (23% among films), against a bar of 11% and 64% for predicting no change", "least_change_taken_as_resolved": "26%"}, "refractive index": {"bar": "missed, with an error in a change of 4.1% among films, against a bar of 3.5% and 19% for predicting no change", "least_change_taken_as_resolved": "7%"}, "dielectric constant κ": {"bar": "missed, with an error in a change of 37% (45% among films), against a bar of 15% and 90% for predicting no change", "least_change_taken_as_resolved": "57%"}, "Tauc gap": {"bar": "missed, with an error in a change of 23%, against a bar of 9% and 39% for predicting no change", "least_change_taken_as_resolved": "26%"}, "mean bond length": {"bar": "missed, with an error in a change of 2.7% among films, against a bar of 2% and 22% for predicting no change", "least_change_taken_as_resolved": "4%"}, "mean coordination number": {"bar": "missed, with an error in a change of 13% (15% among films), against a bar of 10% and 69% for predicting no change", "least_change_taken_as_resolved": "17%"}}}, "atoms_in_the_cell": {"Ga": 12, "O": 64, "Ti": 23}, "density_g_per_cm3": 4.368, "youngs_modulus_gpa": 107.926, "mean_coordination": 5.229, "mean_bond_length_angstrom": 1.922, "formation_energy_ev_per_atom": -2.878, "static_dielectric_constant": 25.728, "refractive_index": 2.268, "tauc_gap_ev": 4.093, "bulk_modulus_gpa": 71.565, "shear_modulus_gpa": 43.217, "electronic_dielectric_constant": 4.877, "hse06_gap_between_levels_at_gamma_ev": 4.094, "failures": [], "structure_from_the_learned_potential": {"cubic_cell_side_angstrom": 10.425, "positions_angstrom": {"Ga": [[5.145, 3.19, 9.036], [3.452, 5.302, 9.378], [9.789, 1.084, 6.684], [5.824, 6.795, 4.545], [1.033, 6.9, 2.247], [0.89, 7.627, 9.642], [0.231, 8.801, 6.969], [6.317, 6.137, 0.642], [7.305, 1.086, 9.269], [0.401, 4.544, 10.407], [5.21, 1.147, 6.676], [3.437, 2.827, 1.431]], "O": [[4.948, 9.93, 2.722], [9.969, 4.062, 3.698], [10.109, 5.031, 6.231], [4.618, 1.608, 8.368], [8.83, 1.59, 5.142], [4.316, 7.032, 7.066], [9.985, 7.663, 5.372], [2.084, 8.438, 2.023], [7.86, 6.12, 9.928], [0.613, 2.667, 0.452], [7.05, 8.215, 8.234], [1.826, 4.354, 9.096], [4.151, 3.776, 0.035], [9.848, 4.46, 8.809], [4.186, 9.143, 0.422], [6.903, 0.587, 7.529], [8.947, 0.723, 10.026], [5.844, 7.663, 1.593], [5.2, 6.225, 9.613], [0.896, 0.14, 6.083], [9.702, 6.705, 2.773], [7.576, 8.964, 0.122], [2.368, 0.939, 9.552], [0.456, 2.713, 5.838], [3.666, 6.178, 1.999], [7.046, 5.36, 7.417], [1.008, 6.225, 0.53], [8.388, 3.146, 7.03], [1.727, 6.088, 3.871], [9.851, 8.318, 0.235], [2.07, 3.925, 2.106], [7.459, 10.216, 2.13], [1.134, 1.57, 3.35], [2.525, 2.715, 7.054], [2.768, 3.498, 4.631], [9.517, 4.379, 1.371], [7.597, 4.18, 4.34], [1.799, 7.806, 6.32], [4.604, 3.458, 2.765], [5.619, 9.978, 5.723], [1.344, 9.092, 8.533], [9.928, 7.337, 8.272], [6.487, 1.728, 3.787], [3.101, 1.055, 1.572], [0.088, 1.951, 8.187], [4.854, 5.191, 4.61], [3.675, 0.942, 5.512], [2.65, 6.984, 9.155], [5.827, 0.595, 10.337], [4.077, 9.551, 8.095], [6.568, 7.559, 6.041], [6.926, 4.938, 1.854], [9.72, 9.364, 2.872], [6.972, 3.014, 9.341], [4.366, 7.9, 4.038], [9.065, 1.733, 2.425], [5.307, 2.92, 5.89], [7.93, 9.51, 4.751], [9.071, 9.8, 7.153], [4.458, 4.511, 7.925], [0.526, 0.08, 0.953], [2.446, 10.021, 4.04], [7.487, 6.82, 3.665], [2.112, 5.177, 6.592]], "Ti": [[5.876, 3.422, 4.173], [8.075, 4.242, 8.386], [3.186, 4.747, 3.355], [9.101, 9.846, 1.079], [4.289, 9.803, 4.355], [0.595, 1.208, 9.798], [5.943, 6.725, 7.811], [0.977, 6.279, 5.554], [3.991, 0.143, 9.583], [8.489, 7.702, 9.389], [1.81, 0.058, 2.33], [7.223, 9.304, 6.538], [0.014, 2.879, 2.334], [9.203, 3.559, 5.361], [3.966, 7.907, 2.075], [1.912, 1.37, 5.167], [8.456, 5.187, 2.776], [3.58, 3.906, 6.308], [8.925, 8.085, 3.938], [3.011, 8.111, 7.739], [8.005, 0.786, 3.678], [0.889, 3.834, 7.481], [6.056, 9.537, 1.101]]}}, "structure_relaxed_by_dft": {"cubic_cell_side_angstrom": 10.403, "positions_angstrom": {"Ga": [[5.141, 3.188, 9.02], [3.443, 5.289, 9.373], [9.725, 1.099, 6.692], [5.816, 6.791, 4.506], [1.046, 6.875, 2.245], [0.898, 7.629, 9.638], [0.241, 8.811, 6.965], [6.303, 6.098, 0.646], [7.299, 1.09, 9.246], [0.411, 4.525, 10.39], [5.213, 1.157, 6.636], [3.4, 2.794, 1.413]], "O": [[4.93, 9.903, 2.71], [9.92, 4.043, 3.695], [10.062, 5.043, 6.223], [4.628, 1.607, 8.337], [8.797, 1.609, 5.13], [4.305, 7.013, 7.033], [9.967, 7.666, 5.362], [2.084, 8.417, 2.014], [7.846, 6.09, 9.891], [0.585, 2.648, 0.451], [7.025, 8.189, 8.209], [1.834, 4.314, 9.08], [4.148, 3.772, 0.046], [9.838, 4.477, 8.785], [4.19, 9.119, 0.407], [6.9, 0.602, 7.494], [8.94, 0.717, 10.006], [5.833, 7.635, 1.592], [5.193, 6.216, 9.584], [0.873, 0.153, 6.093], [9.697, 6.682, 2.779], [7.553, 8.959, 0.099], [2.42, 0.995, 9.566], [0.443, 2.733, 5.836], [3.639, 6.151, 1.981], [7.021, 5.326, 7.385], [1.024, 6.206, 0.527], [8.398, 3.119, 7.055], [1.721, 6.059, 3.876], [9.819, 8.28, 0.25], [2.031, 3.897, 2.102], [7.475, 10.11, 2.163], [1.091, 1.57, 3.384], [2.517, 2.679, 7.029], [2.754, 3.48, 4.62], [9.504, 4.384, 1.378], [7.574, 4.204, 4.36], [1.793, 7.79, 6.317], [4.565, 3.439, 2.748], [5.621, 9.957, 5.681], [1.349, 9.117, 8.547], [9.915, 7.335, 8.25], [6.471, 1.743, 3.727], [3.048, 1.03, 1.636], [0.112, 1.949, 8.178], [4.834, 5.192, 4.56], [3.669, 0.939, 5.494], [2.65, 6.975, 9.131], [5.824, 0.594, 10.326], [4.081, 9.534, 8.048], [6.568, 7.542, 6.013], [6.895, 4.904, 1.878], [9.782, 9.349, 2.865], [6.972, 3.017, 9.34], [4.339, 7.88, 4.015], [9.048, 1.703, 2.389], [5.298, 2.926, 5.84], [7.949, 9.51, 4.747], [9.036, 9.781, 7.175], [4.443, 4.501, 7.9], [0.533, 0.061, 0.923], [2.417, 9.982, 4.062], [7.485, 6.832, 3.634], [2.093, 5.151, 6.577]], "Ti": [[5.866, 3.434, 4.129], [8.057, 4.255, 8.393], [3.179, 4.728, 3.34], [9.092, 9.828, 1.067], [4.263, 9.778, 4.344], [0.634, 1.185, 9.771], [5.931, 6.702, 7.785], [0.956, 6.269, 5.547], [4.01, 0.139, 9.54], [8.469, 7.69, 9.36], [1.75, 0.042, 2.374], [7.217, 9.282, 6.515], [0.024, 2.872, 2.332], [9.15, 3.566, 5.365], [3.953, 7.887, 2.053], [1.894, 1.392, 5.184], [8.447, 5.183, 2.782], [3.561, 3.885, 6.297], [8.928, 8.093, 3.915], [3.014, 8.091, 7.711], [7.987, 0.802, 3.652], [0.867, 3.828, 7.47], [6.044, 9.509, 1.108]]}}, "run_times": ["melt and quench on the learned potential PET-MAD-S 1.6 (with VASP's single points, to correct its pressure), 6 runs (99 to 102 atoms): 6,420 to 7,849 s each on 4 vCPUs (AMD EPYC).", "r²SCAN+rVV10 relaxation in VASP, 6 runs (99 to 102 atoms): 521 to 1,984 s each on 16 vCPUs (AMD EPYC, Intel Xeon).", "r²SCAN response to a field in VASP, 4 runs (99 to 102 atoms): 1,082 to 2,338 s each on 16 vCPUs (AMD EPYC, Intel Xeon).", "r²SCAN+rVV10 force constants in VASP, 4 runs (99 to 102 atoms): 1,449 to 1,934 s each on 16 vCPUs (AMD EPYC).", "r²SCAN+rVV10 elastic constants in VASP, 6 runs (99 to 102 atoms): 1,575 to 4,226 s each on 16 vCPUs (AMD EPYC).", "HSE06 levels in VASP, 4 runs (99 to 102 atoms): 199 to 233 s each on 16 vCPUs (AMD EPYC, Intel Xeon).", "r²SCAN optical spectrum in VASP, 4 runs (99 to 102 atoms): 656 to 1,085 s each on 16 vCPUs (AMD EPYC, Intel Xeon)."]}